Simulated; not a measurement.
{"formula": "RbKTeO3", "space_group": "P321", "property": "relaxed structure and formation energy", "method": {"name": "r²SCAN", "program": "dft", "known_error": "On oxides and halides in our tests, it missed measured formation enthalpies by 0.07 eV per atom and volumes by 1% on average. Its competing phases and elements may have used any of our builds. Put on one zero, their energies agreed within 0.13 meV per atom in nine of ten, but about one magnetic run in fifty ended in another state."}, "notes": ["A learned potential took the relaxation's first steps, and DFT finished it. No distortion of lower symmetry was looked for, except any that an order of spins or orbitals brings, so the crystal may be unstable against one.", "The values with spin–orbit coupling rest on a further run, with no atom moved. All the others leave it out.", "The hull is built from a list of measured and predicted phases of these elements, in the same method. Most of those were relaxed by a learned potential and then loosely by DFT, which in a few left the potential's cell as it was.", "A label such as K1 counts that element's sites, in the structure's order.", "The formation energy is relative to bcc Rb, bcc K, trigonal Te and O₂ molecules.", "Our list of phases has no other structure of this formula, so none was compared.", "The gap in r²SCAN is typically 20 to 30% too narrow, by our tests."], "values": {"formation_energy_eV_per_atom": -1.627, "energy_above_hull_meV_per_atom": 0, "cohesive_energy_eV_per_atom": 3.69, "band_gap_eV": 3.89, "gap_is_direct": false, "least_direct_gap_eV": 4.08, "density_g_per_cm3": 3.89, "volume_Å3_per_atom": 21.33, "magnetic_order": "none", "formation_energy_with_spin_orbit_eV_per_atom": -1.619, "band_gap_with_spin_orbit_eV": 3.88, "least_direct_gap_with_spin_orbit_eV": 4.08, "dimensions_of_bonding": 3, "is_polar": false, "nearest_neighbours_Å": {"Te–O": 1.86, "K–O": 2.68, "Rb–O": 3.03}, "neighbours": {"Rb": "9 O (3 at 3.03, 3 at 3.15 and 3 at 3.53 Å), 2 Te at 3.53 and 3.78 Å and 3 K at 3.79 Å [3 more Te at 4.01 Å]", "K1": "6 O at 2.68 Å [KO₆ octahedron, angles 83 to 105°]", "K2": "6 O at 2.82 Å [KO₆ octahedron, angles 78 to 109°]", "Te": "3 O at 1.86 Å and 2 Rb at 3.53 and 3.78 Å", "O": "1 Te at 1.86 Å, 2 K at 2.68 and 2.82 Å and 3 Rb (1 at 3.03, 1 at 3.15 and 1 at 3.53 Å)"}, "shortest_distances_of_other_pairs_Å": {"K–K": 3.65}, "lowest_mixture_of_other_formulas": [{"formula": "Rb3K(TeO3)2", "space_group": "P321", "share_of_atoms": 0.667, "formation_energy_eV_per_atom": -1.62, "structure_is_from": "OQMD"}, {"formula": "K2TeO3", "space_group": "P2_1/c", "share_of_atoms": 0.333, "formation_energy_eV_per_atom": -1.638, "structure_is_by_analogy": true}], "energy_above_that_mixture_meV_per_atom": -2}, "structure": {"cell": {"a": 6.359, "c": 7.31}, "sites": [["Rb", "2d", "1/3", "2/3", 0.1313], ["K", "1a", 0, 0, 0], ["K", "1b", 0, 0, 0.5], ["Te", "2d", "1/3", "2/3", 0.6484], ["O", "6g", 0.1446, 0.3703, 0.7647]], "relaxed_in": "r²SCAN", "before_relaxation": {"source": "a calculated one from the Open Quantum Materials Database", "space_group": "P321", "cell": {"a": 6.376, "c": 7.25}, "sites": [["Rb", "2d", "1/3", "2/3", 0.1333], ["K", "1a", 0, 0, 0], ["K", "1b", 0, 0, 0.5], ["Te", "2d", "1/3", "2/3", 0.6442], ["O", "6g", 0.1449, 0.3674, 0.7619]]}}, "notes_on_the_results": {"notes": ["The K₂TeO₃ in the mixture lies 3 meV per atom below a measured form, which is in space group P-3 (COD 2107217).", "The relaxed crystal is itself among the listed phases, one from OQMD.", "No moments survive from a start with parallel spins.", "The band gap is indirect, from A to K. The least direct gap lies at a point near k = (0.33, 0.33, 0.09). Here k is in the reciprocal axes of the conventional cell."]}, "run_times": {"relaxation_and_ground_state": ["The learned potential PET-MAD, first guess at the structure, which DFT may not use (12 atoms): 17 s on 4 vCPUs (AMD EPYC).", "r²SCAN single point, 3 runs (12 atoms): from 12 s (3×3×3 k-mesh) to 31 s (144 k-points) on 4 vCPUs (Intel Xeon), summing to 73 s.", "r²SCAN relaxation (12 atoms, 48 k-points, 5 steps): 25 s on 4 vCPUs (Intel Xeon).", "r²SCAN single point with band energies, 3 runs (12 atoms, 48 k-points): from 19 s (bands at 8 k-points) to 37 s (bands at 39 k-points) on 4 vCPUs (Intel Xeon), summing to 75 s.", "r²SCAN+SOC single point with band energies (12 atoms, 3×3×3 k-mesh, bands at 10 k-points): 6 s on 16 vCPUs (AMD EPYC).", "Together these used 14 vCPU-minutes."]}}